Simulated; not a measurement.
{"formula": "Mn4Pd3Au8", "space_group": "P4/mmm", "property": "electric field gradients and quadrupole couplings", "method": {"name": "r²SCAN", "program": "our DFT code", "known_error": "These runs use our DFT code's usual PAW data, as the ground state did."}, "notes": ["The gradients are for atoms at rest. Vzz is the tensor's principal value of largest size. A coupling is the size of eQVzz/h, for the isotope's tabulated quadrupole moment Q (Stone, IAEA, INDC(NDS)-0833, 2021). A site's number counts its element's sites in the structure's order.", "Spin–orbit coupling is left out, which can move the gradients at and beside Au. In our tests it moved some heavy elements' by next to nothing, and Bi's in Bi₂Se₃ by over half.", "The gradients are those of the magnetic state, whose order, uneven filling of the orbitals or slight distortion can give a site a gradient or an asymmetry that the structure's symmetry forbids. Where it makes a site's atoms differ, the largest is given. An NQR line leaves out the hyperfine field of that order, which would split it.", "The remaining notes are on the crystal's structure and ground state.", "r²SCAN can give a metal moments that are too large, or that the real one lacks, and can choose the wrong order."], "caution": "The crystal's structure or ground state is in some doubt; see the notes after the results.", "values": {"sites": {"Mn1": {"Vzz_1e21_V_per_m2": 0.36, "asymmetry": 0.0, "isotope": "55Mn", "quadrupole_coupling_size_MHz": 2.86, "highest_NQR_line_MHz": 0.859}, "Mn2": {"Vzz_1e21_V_per_m2": -0.58, "asymmetry": 0.0, "isotope": "55Mn", "quadrupole_coupling_size_MHz": 4.63, "highest_NQR_line_MHz": 1.39}, "Mn3": {"Vzz_1e21_V_per_m2": 3.98, "asymmetry": 0.16, "isotope": "55Mn", "quadrupole_coupling_size_MHz": 31.7, "highest_NQR_line_MHz": 9.47}, "Pd1": {"Vzz_1e21_V_per_m2": -6.74, "asymmetry": 0.0, "isotope": "105Pd", "quadrupole_coupling_size_MHz": 108, "highest_NQR_line_MHz": 32.3}, "Pd2": {"Vzz_1e21_V_per_m2": -6.45, "asymmetry": 0.21, "isotope": "105Pd", "quadrupole_coupling_size_MHz": 103, "highest_NQR_line_MHz": 30.6}, "Au": {"Vzz_1e21_V_per_m2": 11.9, "asymmetry": 0.11, "Vzz_axis": "towards a neighbouring Mn", "isotope": "197Au", "quadrupole_coupling_size_MHz": 157, "highest_NQR_line_MHz": 78.6}}}, "structure": {"cell": {"a": 5.589, "c": 8.127}, "sites": [["Mn", "1a", 0, 0, 0], ["Mn", "1c", 0.5, 0.5, 0], ["Mn", "2e", 0, 0.5, 0.5], ["Pd", "1b", 0, 0, 0.5], ["Pd", "2f", 0, 0.5, 0], ["Au", "8r", 0.2525, 0.2525, 0.2542]], "relaxed_in": "r²SCAN", "starting_structure": "a calculated one from the Alexandria database"}, "ground_state": {"method": "r²SCAN", "program": "our DFT code", "energy_above_hull_meV_per_atom": 52, "magnetic_order": "ferromagnetic", "kind_of_order_is_decided_in_this_method": false}, "notes_on_the_results": {"notes": ["Among the atoms of Au, Vzz lies along 4 different directions.", "By Löwdin's projections in our DFT code, Au's d orbitals hold 9.72 electrons, and dxy + dx²−y² − (dxz + dyz)/2 − dz² is −0.02, with z along the axis of Vzz. These counts move charge from anions to cations, so they compare only between sites with like neighbours, and to about 0.03 electron. A positive imbalance makes Vzz more positive, but uneven p orbitals, which aren't counted, often outweigh it.", "The gradient at Pd1 and Pd2 is what is left of large parts that cancel. In our repeats of gradients over 0.3 × 10²¹ V/m² that passed our other checks, our DFT code's and VASP's sizes differed by over a quarter at 3 of 36 sites of Pd.", "The gradient at Au is less sure than the known error says. Those of linear gold(I) were 11 to 38% too small, and those of square-planar gold(III) up to 1.9 mm/s off, most of all where the measured one is near zero.", "At Mn1, Mn2, Mn3, Pd1 and Pd2, a coarser mesh of k-points may change the gradient by up to a quarter, or by 0.04 × 10²¹ V/m² where it is small.", "The remaining notes are on the crystal's structure and ground state.", "The crystal's relaxation moved far from the starting structure.", "The crystal's relaxation began in space group Pm-3m with 15 atoms in the primitive cell, and didn't keep that symmetry.", "The magnetic order is undecided, since an order that lay near or below parallel spins in rougher runs has no final run on this structure."]}, "run_times": {"this_property": ["Our DFT code, r²SCAN single point with electric field gradients (15 atoms, 720 k-points, spin-polarised): 5.4 min on 4 vCPUs (Intel Xeon).", "Our DFT code, r²SCAN single point with electric field gradients on a coarser k-mesh as a check (15 atoms, 384 k-points, spin-polarised): 2.8 min on 4 vCPUs (Intel Xeon).", "Our DFT code, r²SCAN single point (15 atoms, 360 k-points, spin-polarised): 1.9 min on 16 vCPUs (Intel Xeon).", "Together these used 63 vCPU-minutes."]}}